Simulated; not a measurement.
{"material": "amorphous SiO₂/largely crystalline HfO₂ with an oxide layer of 75% Ti and 25% Ce", "family": "dipole layers between amorphous silica and largely crystalline hafnia", "design": {"dopant": "Ti", "codopant": "Ce", "share": 25}, "added_cations_1e14_per_cm2": {"Ce": 1.81, "Ti": 5.44}, "method": "Learned potentials made this structure. NEP89 quenched the two films, and PET-MAD relaxed them, and then, with every mass set to 25 u, melted the middle of the stack at 5000 K, held it at 3200 K for 4.5 ps, cooled it to 1400 K in 9 ps and then to 100 K, and relaxed it. r²SCAN at 500 eV (PAW, Γ point, dipole correction) then relaxed it for up to 12 steps, towards 0.12 eV/Å. Atoms tagged 0 stayed where the potentials put them, and those tagged 2 moved as one body. The undoped stacks' and crystalline oxides' values were calculated beforehand in the DFT code, with the same PAW files. A threshold shift is the vacuum step of a blank, which is the same stack with a layer of HfO₂, less this stack's.", "check_against_measurements": "This method missed its check: for six elements, differences between mean shifts were 0.32 V off, where 0.25 was allowed and predicting no change gives 0.44. That supports a large change's direction, and not its size. The other quantities are unchecked. No measured shift was compared for Ce. Measured with Ti alone, in other stacks: about +0.25 V for 1 nm of its oxide (Maeng et al., Applied Physics Letters 96, 082905, 2010).", "limits": "There is no silicon channel, gate metal or fixed charge, and the layer was put at the interface by hand. The potentials have no explicit long-range electrostatics. PET-MAD's energies favour large dipoles more than r²SCAN's do, so it probably exaggerates differences between layers. The slab's free faces can set its gap. The melt's height is fixed by an assumed volume for each oxide, which the added thickness mostly repeats.", "note": "This is one small glass. Its step scatters from glass to glass by 0.6 to 1.2 V, depending on the layer, so only the mean of many is a prediction. A state's shares are as the DFT code divides it among the atoms, and another division would give other shares.", "zero_of_the_shifts": "The blank only adds HfO₂ to HfO₂, which should shift nothing, yet its vacuum step lies 0.26 ± 0.05 V from that of the stack with no layer, for an unknown cause. So the zero of these shifts is unsure by about that much, and those from the blank were mostly more negative than the measured ones.", "threshold_shift_of_all_cells_V": {"mean": -0.278, "standard_error": 0.061, "cells": 122, "mean_from_the_stack_with_no_layer": -0.015}, "r2SCAN": {"vacuum_step_hafnia_less_silica_eV": -2.027, "slab_gap_eV": 2.03, "highest_filled_state_shares": {"O": 0.91, "Si": 0.0, "Hf": 0.02, "Ti": 0.02, "Ce": 0.04}, "lowest_empty_state_shares": {"O": 0.03, "Si": 0.0, "Hf": 0.0, "Ti": 0.01, "Ce": 0.96}, "threshold_shift_V": 1.051, "largest_force_left_eV_per_angstrom": 0.086, "dopants": {"Ce": {"effective_coordination_number": 4.42, "oxygen_bond_angstrom": 2.219, "share_of_its_oxygens_on_Si": 0.1, "share_of_its_oxygens_on_Hf": 0.6}, "Ti": {"effective_coordination_number": 4.33, "oxygen_bond_angstrom": 1.87, "share_of_its_oxygens_on_Si": 0.27, "share_of_its_oxygens_on_Hf": 0.62}}, "Si_O_Si_bridges": 43, "oxygens_on_one_Si": 10, "O_O_bonds": 0}, "structure_from_the_learned_potentials": {"cell_angstrom": [10.5, 10.5, 29.0], "elements": "O O O O O O Si O Si Si Si O O O O O Si Si Si O O O O O O Si Si Si O O O Si O O O O Si O O O O Si O O O O Si Si O O Si Si O O Si O O O O O Si Si Si Si O O O Si O O O Si O O Hf O O Hf O Hf O O O Hf O Hf O O O O Hf O Hf Hf Hf Hf O O O O O O Hf O O O Hf O Hf O O O O Hf O O Hf Hf O O O Hf O O Hf O Hf O O O Hf Hf O O O Hf Hf O O O O Hf O O Ti O O O Ti Ti O O O O O O O Ti Ce O O O Ce O Ti O Ti O", "tags": "101110011011010001010010011000100001011110010000100011110011111001010101211122122221221112212111211211222111121122221212211221122111221221112221111111111111111111111111", "positions_angstrom": [[7.754, 2.606, 9.769], [5.072, 6.774, 6.483], [5.813, 5.734, 9.716], [7.881, 4.217, 11.706], [1.428, 7.947, 11.823], [7.881, 7.636, 6.146], [1.552, 8.604, 6.488], [5.935, 8.041, 10.954], [4.256, 5.343, 9.748], [4.148, 9.952, 6.321], [8.258, 10.413, 11.586], [3.502, 6.392, 10.749], [2.979, 3.093, 6.39], [1.428, 10.451, 12.565], [3.766, 5.393, 8.213], [9.77, 1.144, 8.578], [4.413, 2.364, 6.622], [6.059, 8.461, 12.522], [8.202, 1.289, 8.981], [4.063, 3.818, 10.184], [1.189, 4.68, 7.972], [5.832, 3.13, 6.314], [1.71, 1.986, 15.697], [2.469, 7.542, 7.353], [9.342, 5.638, 5.425], [1.928, 6.52, 11.174], [4.254, 2.509, 11.114], [9.357, 4.074, 5.871], [6.7, 7.83, 8.337], [0.802, 9.751, 7.352], [1.18, 6.606, 9.751], [0.252, 5.694, 8.833], [4.373, 0.968, 5.773], [9.897, 6.681, 7.833], [2.63, 5.498, 5.89], [8.073, 6.681, 10.407], [3.447, 0.871, 8.775], [8.231, 1.494, 12.068], [0.852, 9.863, 9.949], [2.831, 10.315, 15.214], [5.764, 5.231, 16.482], [7.42, 2.819, 6.594], [1.883, 1.278, 8.592], [1.778, 0.392, 17.756], [0.444, 3.66, 5.784], [4.423, 2.023, 8.21], [1.805, 4.212, 6.515], [0.62, 0.262, 8.591], [7.171, 9.662, 12.504], [3.784, 10.035, 7.913], [9.432, 7.019, 6.292], [6.34, 7.835, 6.76], [4.655, 9.138, 13.042], [9.822, 4.904, 9.935], [6.64, 7.119, 9.822], [1.686, 5.12, 12.014], [8.34, 2.939, 5.185], [7.462, 1.465, 7.527], [6.404, 7.308, 13.617], [3.822, 1.096, 10.374], [2.677, 0.882, 16.448], [8.836, 5.434, 11.142], [2.003, 3.755, 12.878], [3.541, 6.37, 6.938], [8.438, 3.956, 7.27], [7.885, 0.011, 9.966], [2.795, 9.296, 5.616], [7.399, 2.72, 11.348], [5.598, 9.187, 6.196], [9.622, 9.555, 11.79], [0.24, 7.899, 5.749], [0.738, 9.425, 11.517], [7.807, 3.198, 21.796], [3.8, 1.486, 19.966], [2.337, 6.668, 19.754], [4.217, 9.923, 18.371], [7.807, 10.2, 21.797], [3.969, 1.445, 22.294], [0.822, 8.567, 16.647], [1.303, 6.694, 23.389], [7.851, 1.447, 23.754], [10.335, 6.696, 21.995], [10.334, 3.196, 21.997], [7.266, 3.445, 19.662], [2.598, 4.944, 23.765], [1.304, 3.194, 23.389], [1.317, 6.842, 14.632], [6.363, 8.572, 19.99], [6.661, 0.23, 17.904], [7.85, 4.946, 23.752], [6.558, 3.193, 23.383], [3.689, 8.388, 20.247], [9.221, 4.945, 22.281], [2.121, 3.179, 19.744], [6.652, 7.146, 15.639], [10.281, 8.259, 18.259], [0.157, 1.444, 23.809], [2.976, 3.43, 17.939], [1.252, 1.288, 20.048], [5.411, 1.443, 23.815], [1.106, 6.514, 18.098], [1.25, 8.612, 19.601], [1.304, 10.193, 23.389], [0.157, 4.946, 23.811], [2.557, 6.698, 21.808], [8.926, 8.432, 20.136], [10.159, 4.952, 18.438], [8.816, 4.956, 20.143], [7.695, 10.286, 19.656], [10.333, 10.194, 21.998], [9.522, 6.029, 12.486], [6.458, 1.516, 19.977], [5.082, 10.194, 22.002], [6.558, 6.693, 23.382], [2.598, 1.448, 23.766], [5.41, 8.443, 23.814], [4.48, 4.834, 18.041], [9.221, 1.445, 22.282], [9.018, 1.401, 20.004], [2.556, 3.199, 21.806], [7.808, 6.698, 21.796], [7.564, 6.818, 19.617], [6.245, 5.219, 19.525], [2.598, 8.447, 23.763], [3.97, 8.444, 22.292], [9.185, 9.981, 18.133], [2.271, 7.216, 16.268], [5.411, 4.944, 23.814], [7.85, 8.446, 23.751], [7.949, 5.377, 15.37], [2.589, 10.236, 19.679], [10.371, 1.213, 18.452], [0.156, 8.443, 23.811], [5.082, 3.194, 22.002], [4.152, 1.395, 16.84], [6.558, 10.193, 23.384], [9.221, 8.444, 22.281], [3.813, 6.889, 18.303], [8.305, 3.863, 17.93], [6.416, 7.513, 17.754], [5.082, 6.693, 22.0], [3.969, 4.944, 22.293], [2.556, 10.2, 21.807], [3.604, 4.909, 20.056], [1.868, 3.946, 16.124], [3.255, 2.836, 12.351], [0.258, 4.759, 16.325], [8.474, 7.952, 15.513], [4.461, 9.396, 14.816], [5.213, 1.286, 18.432], [2.329, 4.205, 14.394], [4.124, 7.817, 15.639], [8.993, 6.675, 18.168], [5.772, 3.121, 18.129], [1.058, 4.97, 20.006], [3.032, 5.336, 16.538], [7.09, 2.43, 15.553], [7.198, 3.981, 16.381], [8.077, 0.42, 15.849], [0.49, 3.108, 18.415], [6.148, 9.494, 15.428], [9.879, 0.493, 14.417], [9.78, 6.473, 14.556], [0.769, 2.692, 13.048], [5.022, 8.342, 18.73], [9.371, 1.637, 16.788], [0.929, 1.071, 13.938], [5.81, 2.463, 11.605]]}, "structure_after_r2SCAN": {"cell_angstrom": [10.5, 10.5, 29.0], "elements": "O O O O O O Si O Si Si Si O O O O O Si Si Si O O O O O O Si Si Si O O O Si O O O O Si O O O O Si O O O O Si Si O O Si Si O O Si O O O O O Si Si Si Si O O O Si O O O Si O O Hf O O Hf O Hf O O O Hf O Hf O O O O Hf O Hf Hf Hf Hf O O O O O O Hf O O O Hf O Hf O O O O Hf O O Hf Hf O O O Hf O O Hf O Hf O O O Hf Hf O O O Hf Hf O O O O Hf O O Ti O O O Ti Ti O O O O O O O Ti Ce O O O Ce O Ti O Ti O", "tags": "101110011011010001010010011000100001011110010000100011110011111001010101211122122221221112212111211211222111121122221212211221122111221221112221111111111111111111111111", "positions_angstrom": [[7.775, 2.607, 9.781], [5.072, 6.774, 6.483], [5.833, 5.731, 9.724], [7.916, 4.246, 11.72], [1.434, 8.002, 11.758], [7.881, 7.636, 6.146], [1.552, 8.604, 6.488], [5.859, 8.127, 10.823], [4.271, 5.365, 9.738], [4.148, 9.952, 6.321], [8.273, 10.432, 11.559], [3.53, 6.465, 10.695], [2.979, 3.093, 6.39], [1.444, 10.557, 12.406], [3.766, 5.393, 8.213], [9.77, 1.144, 8.578], [4.413, 2.364, 6.622], [5.91, 8.639, 12.351], [8.202, 1.289, 8.981], [4.07, 3.844, 10.186], [1.189, 4.68, 7.972], [5.832, 3.13, 6.314], [1.526, 2.42, 15.584], [2.469, 7.542, 7.353], [9.342, 5.638, 5.425], [1.951, 6.591, 11.086], [4.27, 2.53, 11.098], [9.357, 4.074, 5.871], [6.7, 7.83, 8.337], [0.802, 9.751, 7.352], [1.184, 6.664, 9.682], [0.252, 5.694, 8.833], [4.373, 0.968, 5.773], [9.897, 6.681, 7.833], [2.63, 5.498, 5.89], [8.045, 6.727, 10.452], [3.447, 0.871, 8.775], [8.237, 1.506, 12.085], [0.809, 9.834, 9.902], [2.664, 10.878, 14.825], [5.813, 5.555, 16.154], [7.42, 2.819, 6.594], [1.883, 1.278, 8.592], [1.699, 0.671, 17.398], [0.444, 3.66, 5.784], [4.423, 2.023, 8.21], [1.805, 4.212, 6.515], [0.62, 0.262, 8.591], [7.154, 9.687, 12.419], [3.784, 10.035, 7.913], [9.432, 7.019, 6.292], [6.34, 7.835, 6.76], [4.539, 9.442, 12.742], [9.817, 4.939, 9.943], [6.629, 7.132, 9.808], [1.691, 5.155, 11.83], [8.34, 2.939, 5.185], [7.462, 1.465, 7.527], [6.118, 7.528, 13.508], [3.832, 1.114, 10.372], [2.588, 1.337, 16.165], [8.848, 5.484, 11.152], [2.019, 3.85, 12.742], [3.541, 6.37, 6.938], [8.438, 3.956, 7.27], [7.899, 0.011, 9.957], [2.795, 9.296, 5.616], [7.417, 2.753, 11.353], [5.598, 9.187, 6.196], [9.626, 9.558, 11.814], [0.24, 7.899, 5.749], [0.737, 9.462, 11.464], [7.788, 3.682, 21.42], [3.768, 1.958, 19.622], [2.348, 7.131, 19.395], [4.195, 10.404, 18.065], [7.787, 10.683, 21.421], [3.949, 1.928, 21.918], [0.591, 8.742, 16.072], [1.283, 7.177, 23.013], [7.831, 1.93, 23.378], [10.315, 7.179, 21.619], [10.314, 3.679, 21.621], [7.294, 3.85, 19.299], [2.578, 5.428, 23.389], [1.284, 3.677, 23.013], [1.525, 7.101, 14.272], [6.347, 9.025, 19.613], [6.636, 0.614, 17.555], [7.831, 5.429, 23.376], [6.538, 3.676, 23.007], [3.677, 8.853, 19.874], [9.201, 5.428, 21.905], [2.105, 3.636, 19.393], [6.721, 7.34, 15.388], [10.272, 8.72, 17.864], [0.137, 1.928, 23.433], [3.02, 3.858, 17.631], [1.204, 1.764, 19.625], [5.391, 1.927, 23.438], [1.127, 6.996, 17.775], [1.243, 9.07, 19.212], [1.284, 10.676, 23.013], [0.137, 5.429, 23.435], [2.537, 7.181, 21.431], [8.905, 8.901, 19.741], [10.16, 5.425, 18.098], [8.809, 5.433, 19.782], [7.708, 10.737, 19.27], [10.314, 10.677, 21.622], [9.573, 6.136, 12.443], [6.426, 1.92, 19.634], [5.062, 10.677, 21.626], [6.538, 7.176, 23.006], [2.578, 1.931, 23.39], [5.39, 8.926, 23.438], [4.519, 5.251, 17.724], [9.201, 1.928, 21.906], [8.974, 1.943, 19.56], [2.536, 3.682, 21.43], [7.788, 7.181, 21.42], [7.546, 7.263, 19.243], [6.26, 5.642, 19.152], [2.579, 8.93, 23.387], [3.95, 8.927, 21.916], [9.228, 10.461, 17.762], [2.308, 7.599, 15.948], [5.391, 5.427, 23.438], [7.83, 8.929, 23.375], [8.053, 5.782, 15.105], [2.544, 10.698, 19.326], [10.33, 1.727, 17.989], [0.136, 8.926, 23.435], [5.062, 3.677, 21.626], [4.068, 1.811, 16.52], [6.538, 10.676, 23.008], [9.202, 8.927, 21.905], [3.845, 7.32, 17.975], [8.335, 4.298, 17.597], [6.41, 7.916, 17.408], [5.062, 7.176, 21.624], [3.949, 5.427, 21.917], [2.536, 10.684, 21.431], [3.606, 5.369, 19.706], [1.848, 4.358, 15.919], [3.273, 2.86, 12.342], [0.291, 5.315, 16.015], [8.364, 8.426, 15.163], [4.356, 9.964, 14.46], [5.205, 1.706, 18.108], [2.369, 4.422, 14.207], [4.065, 8.506, 15.51], [8.993, 7.141, 17.793], [5.801, 3.517, 17.783], [1.05, 5.425, 19.656], [3.089, 5.758, 16.221], [7.022, 2.861, 15.102], [7.263, 4.338, 16.013], [7.994, 0.845, 15.397], [0.542, 3.604, 17.966], [5.98, 10.403, 14.939], [9.957, 0.62, 14.277], [9.926, 7.064, 14.352], [0.765, 2.823, 12.878], [5.005, 8.809, 18.354], [9.211, 2.14, 16.403], [0.99, 1.215, 13.757], [5.827, 2.487, 11.599]]}, "run_times": ["melt and quench of 2 cells with the learned potential PET-MAD, 64 runs (168 atoms): 2,931 to 5,860 s each on 4 vCPUs (AMD EPYC).", "r²SCAN relaxation, 128 runs (168 atoms): 215 to 11,271 s each on 16 vCPUs (AMD EPYC, Intel Xeon).", "HSE06 single point, 4 runs (168 atoms): 455 to 694 s each on 16 vCPUs (AMD EPYC)."]}